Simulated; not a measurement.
{"defect": "a vacancy of O", "passivant": "2 H", "place": "1.3 Å into the amorphous SiO₂ from interface 1, the upper (001) face of Si₀.₇₅Ge₀.₂₅ under SiO₂", "stack": "HfO₂/SiO₂ on Si₀.₇₅Ge₀.₂₅(001)", "series": ["2 H at the O vacancy of amorphous SiO₂ in a stack of HfO₂/SiO₂ on Si₀.₇₅Ge₀.₂₅(001), by its depth at interface 1, the upper (001) face of Si₀.₇₅Ge₀.₂₅ under SiO₂"], "model": "The clean cell has 289 atoms and is 10.9 × 10.9 Å in the plane. It repeats 16 Å of Si₀.₇₅Ge₀.₂₅, 6 Å of amorphous SiO₂, 10 Å of amorphous HfO₂ and 6 Å of amorphous SiO₂, with no vacuum. The cell is a periodic stack of 16 Å of Si₀.₇₅Ge₀.₂₅(001), at Si's r²SCAN lattice in the plane, and 10 Å of amorphous HfO₂, of about 9.5 g/cm³, with 6 Å of amorphous SiO₂ between them on each side. The alloy is ordered, and its outermost plane on each face is all Si. The channel's two faces have 24 Si–O and 4 Si–H bonds, and 2 Si–Si between their own atoms. The film has just enough oxygen to close every shell. The learned potentials NEP89 and PET-MAD melted the film and cooled it over about 160 ps, with restraints that kept the faces' chosen bonds, the layers and a small dipole, and kept it from crystallising. It was chosen from several such quenches for a clean gap and a weak field in the channel, in r²SCAN, as HfO₂/SiO₂ on Si(001), whose elements were then changed. r²SCAN made and undid 12 defects in it, to let it settle, and relaxed its atoms and its period. A real interface has many local structures, and this is only one model.", "method": "Plane-wave PAW DFT in our DFT code, with waves that fade out about a cutoff of 510 eV and end at 561, the one k-point (¼, ¼, ¼) and 0.01 eV of Gaussian smearing. The meta-GGA r²SCAN and the screened hybrid HSE06 each relaxed all the atoms, at a fixed lattice. The learned potential PET-MAD, which knows no charge, relaxed 48 starts of the bare defect and 54 with the passivant, and proposed their forms. Rough neutral single points, and then the relaxed states' orbitals, suggested which charges could be stable with the Fermi level between about -1.6 and 2.5 eV on HSE06's scale below. No charge past ±4 was tried, nor past ±2 in a cell that differs from the clean one only by an O atom or an added H. r²SCAN relaxed the likeliest forms, and any that were built by rule, with the charge +2, +1, 0, −1 or −2 when bare and +4, +2, +1 or 0 with the passivant. In each charge that the bare defect or the passivated one held, it also relaxed any new form among the lowest two that another learned potential found from those forms and 32 or more distortions. For the bare and the passivated defect that search had two rounds, whose starts and forms are counted together, repeats included. The second had more and other distortions, and handed up to twice as many forms to r²SCAN. HSE06 relaxed the lowest of them, and further starts. Each charge's lowest state was then solved again with a free spin and a search for lower electronic states. A charge counts only if it stays at the defect, and its periodic images are removed by this study's own solution of Komsa and Pasquarello's model for layered dielectrics. The single points are only of the charges that HSE06 holds. So small a cell can't show a shallow level. A layer's band edges are calculated apart, in the same functional on a k-mesh, and lined up by the potential at its inner atoms. They are the bulk material's, and lack a thin layer's confinement, though a monolayer's are those of the lone sheet. A crystal's have r²SCAN's shift from spin–orbit coupling, which nothing else has, and a glass's lie in the tails of its bands. No energy has vibrations or temperature.", "known_errors": "Against 10 measured activation energies of H₂'s reaction with dangling bonds and of the H's loss, with zero-point terms, HSE06 was 0.35 eV off on average (16% of their size). That missed our marks, but beat predicting no change between like cases. The others' mean misses were: HISS 0.36 eV (17%), r²SCAN 0.39 eV (18%). At the Si and Ge of a channel, its barriers counted from H₂ in the gas were on average 0.33 eV too low (21%), and its energies to free an H atom 0.48 eV too high (18%). Some of the measured barriers count from H₂ dissolved in the oxide, which could move that first error by 0.1 eV (6%) either way. Those are all in Si, SiGe, SiC or SiO₂, and no other material's, passivant's or step's energy was checked. r²SCAN's anharmonic X–H stretches were on average 2.6% from 12 measured ones, some of them on free surfaces. That failed our check, as it did no better between like cases than predicting no change. Against 10 measured levels of dangling bonds at Si and SiC under SiO₂, HSE06 was 0.58 eV off on average (28% of the gap). That failed our check, as it did no better between like cases than predicting no change. On Si its +1/0 levels were on average 0.31 eV too low (28%), and its 0/−1 levels 0.13 eV too high (12%). On SiC those of a C adatom over a second-layer C, which may not be the measured centre, were 2.01 eV too high (62%). Against 46 measured levels of main-group defects in bulk crystals, placed in the middle of such stacks' channels, HSE06 gave a value for 43, and was 0.13 eV off on average (7% of the gap). That missed our marks, but beat predicting no change between like cases. Against 24 measured levels of transition metals placed likewise, HSE06 was 0.18 eV off on average (13% of the gap). That passed our check. Against 9 measured levels in insulators, which are less surely assigned, HSE06 gave a value for 7, and was 0.54 eV off on average (8% of the insulator's calculated gap), mostly too low. That missed our marks, but beat predicting no change between like cases. Against 36 measured valence offsets at insulators, HSE06 was 0.73 eV off on average (36% of their size), mostly too low. That missed our marks, but beat predicting no change between like cases. HSE06's isotropic hyperfine couplings were a median of 22% from 9 measured ones. That missed our marks, but beat predicting no change between like cases. This stack's HSE06 barrier for holes from amorphous HfO₂ into amorphous SiO₂, as a mean over its interfaces, is 0.54 eV (53%) under the median of 2 laboratories' measurements. A 4×4 k-mesh moved r²SCAN's formation energies of seven defects by up to 0.03 eV (about 1%) in a stack on Si that is 12 Å wide, and a Si vacancy's by 0.18 eV (about 5%) in one of 11 Å. The search for forms had one round unless the method says two, and it can miss a lower one, above all in a glass. After one round, a harder search put some charge over 0.1 eV lower in r²SCAN in 18 of 70 random defects, by 0.55 eV on average (19% of those formation energies) and up to 1.3. After two, a third round did so in 8 of 50 others, by 0.47 eV on average (23% of those formation energies) and up to 1.0. A state with fewer than two unpaired electrons had our DFT code's light search for lower electronic states, and its standard one lowered none of 180 such states. In 139 defects, VASP's r²SCAN levels on the same structures differed by 0.02 eV on average (0.8% of the first layer's HSE06 gap). In 73 cases drawn at random, a wider search from another seed found a passivated form over 0.1 eV lower in r²SCAN for 21, by up to 3.44 eV (74% of its binding energy). In 69 cases, VASP's r²SCAN binding energy on the same structures differed by 0.03 eV on average (0.5%).", "notes": ["In HSE06's charge +1 the passivant has left the vacancy's neighbours, and bonds only to O163 and O99. That charge's energies and levels are those of the open vacancy with the passivant beside it.", "The lone interstitial: In HSE06's charge −1 it brings the new bonds Hf140–H290 and Hf239–O286. In HSE06's charge 0 the defect's rebonding has left Si82 short of a bond, about 5 Å away and 1.9 Å into the Si₀.₇₅Ge₀.₂₅ from interface 1, the upper (001) face of Si₀.₇₅Ge₀.₂₅ under SiO₂. In charge 0 an unpaired electron is centred there. A carrier on such an atom counts as staying at the defect, but the place given and the model of the images don't follow it there. ", "At a level outside the gap of Si₀.₇₅Ge₀.₂₅, one of the two charges would in time give its carrier to those bands. It stays at the defect here, since this thin cell's gap is wider or its own atoms hold it.", "Bare: The defect may have further levels in its own layer's wider gap, since a charge whose orbital lies in the bands of Si₀.₇₅Ge₀.₂₅ can't be kept on it here.", "With the passivant: The defect may have further levels in its own layer's wider gap, since a charge whose orbital lies in the bands of Si₀.₇₅Ge₀.₂₅ can't be kept on it here.", "With the passivant: In charge +1 it lies 2.6 Å into the amorphous SiO₂ from interface 1, the upper (001) face of Si₀.₇₅Ge₀.₂₅ under SiO₂.", "The interstitial H that some binding energies count from isn't at the named place in every charge. In HSE06 its charge −1 lies 2.8 Å into the amorphous SiO₂.", "Bare: In a separate study of the same states, a cell of twice the area moved HSE06's level +2/+1 by -0.13 eV (14% of the gap), +2/0 by -0.12 eV (13% of the gap) and +1/0 by -0.10 eV (11% of the gap). So the levels aren't converged to better than that."], "conventions": "Edges, levels and orbitals count from each functional's own valence edge of Si₀.₇₅Ge₀.₂₅, where that layer comes nearest to the bare defect, though a lone interstitial inside that layer counts from the edge at its own place. A built-in field makes that edge vary with depth, which moves any energy that changes the charge. A binding energy is what it takes to remove the passivant, and a reaction energy is negative where passivation gives energy off. An energy at an edge or at mid-gap has the Fermi level there in Si₀.₇₅Ge₀.₂₅, and each defect in its lowest held charge. Atoms keep their numbers in the clean stack, added ones follow those, and z runs across the layers. Each near atom is at its periodic image nearest the defect, so a bond may cross the cell's edge. An IAO charge is an atom's charge in our DFT code's intrinsic atomic orbitals.", "band_edges_eV": {"HSE06": {"Si₀.₇₅Ge₀.₂₅": {"valence": 0.0, "conduction": 0.91}, "amorphous SiO₂": {"valence": -4.12, "conduction": 3.35}, "amorphous HfO₂": {"valence": -3.45, "conduction": 2.1}}, "HISS": {"Si₀.₇₅Ge₀.₂₅": {"valence": 0.0, "conduction": 1.17}, "amorphous SiO₂": {"valence": -4.64, "conduction": 3.9}, "amorphous HfO₂": {"valence": -3.9, "conduction": 2.45}}, "TASK": {"Si₀.₇₅Ge₀.₂₅": {"valence": 0.0, "conduction": 0.84}, "amorphous SiO₂": {"valence": -3.89, "conduction": 4.61}, "amorphous HfO₂": {"valence": -3.18, "conduction": 2.13}}, "r²SCAN": {"Si₀.₇₅Ge₀.₂₅": {"valence": 0.0, "conduction": 0.57}, "amorphous SiO₂": {"valence": -3.51, "conduction": 2.85}, "amorphous HfO₂": {"valence": -2.92, "conduction": 1.53}}, "G₀W₀ from HSE06, in the bulk crystal, on HSE06's scale, with no like correction to the defect's levels": {"known_error": "G₀W₀'s edges aren't shown to be better than the hybrids'.", "Si₀.₇₅Ge₀.₂₅": {"valence": -0.55, "conduction": 0.63}}}, "binding_energy_eV": {"against 2 free H atoms": {"with both in charge +2": {"HSE06": 4.8, "HISS": 4.89, "r²SCAN": 4.83}, "with both in charge +1": {"HSE06": 3.93, "HISS": 3.71, "r²SCAN": 3.98}, "with both in charge 0": {"HSE06": 5.94, "HISS": 6.37, "r²SCAN": 6.02}, "at the valence edge": {"HSE06": 5.94, "HISS": 6.37, "r²SCAN": 6.02}, "at mid-gap": {"HSE06": 5.94, "HISS": 6.37, "r²SCAN": 6.02}, "at the conduction edge": {"HSE06": 5.94, "HISS": 6.37, "r²SCAN": 6.02}}, "against 2 separate atoms of interstitial H, as found at one place 1.2 Å into the amorphous SiO₂": {"at the valence edge, where HSE06 gives that the charge −1": {"HSE06": 2.21, "r²SCAN": 1.59}, "at mid-gap, where HSE06 gives that the charge −1": {"HSE06": 1.3, "r²SCAN": 1.02}, "at the conduction edge, where HSE06 gives that the charge −1": {"HSE06": 0.38, "r²SCAN": 0.45}}}, "reaction_energy_at_mid-gap_eV": {"exchanging atoms with H₂ molecules": {"HISS": -1.85, "r²SCAN": -1.35}}, "effect on the gap of Si₀.₇₅Ge₀.₂₅": {"bare, it is neutral across the gap; with the passivant, it is neutral across the gap": ["HSE06", "HISS", "TASK", "r²SCAN"]}, "lowest_held_charges_as_the_Fermi_level_rises_through_that_gap": {"bare": {"HSE06": ["0"], "HISS": ["0"], "TASK": ["0"], "r²SCAN": ["0"]}, "passivated": {"HSE06": ["0"], "HISS": ["0"], "TASK": ["0"], "r²SCAN": ["0"]}}, "charge_transition_levels_eV": {"passivated": {"+2/0": {"HISS": -1.11, "TASK": -1.3, "r²SCAN": -1.35}, "+1/0, which are never the lowest together in HSE06": {"HSE06": -3.22, "HISS": -3.63, "TASK": -3.86, "r²SCAN": -3.46}}}, "agreement_of_the_functionals": {"spread_of_the_binding_energy_at_mid-gap": "0.43 eV, or 7% of HSE06's binding energy", "all_give_the_reaction_with_the_elements_one_sign": true}, "bare_at_mid-gap_in_HSE06": [{"charge": "0", "net_spin_moment_mu_B": 0, "atoms": [{"atom": "Si175", "bonds_angstrom": {"O205": 1.626, "O129": 1.63, "O242": 1.672, "Si96": 2.623}, "bond_angles_degrees": [99.2, 106.8, 107.0, 107.3, 112.0, 123.1], "iao_charge": 1.45, "iao_charge_in_the_clean_stack": 1.84}, {"atom": "Si96", "bonds_angstrom": {"O99": 1.649, "Si88": 2.409, "Ge87": 2.545, "Si175": 2.623}, "bond_angles_degrees": [96.8, 98.0, 101.5, 105.2, 107.1, 143.6], "iao_charge": 0.53}], "distances_across_the_defect_angstrom": {"Si175–Si96": 2.62}, "new_bonds_angstrom": {"Si96–Si175": 2.62}, "largest_move_of_a_host_atom_angstrom": {"within 5 Å": 0.33, "beyond": 0.11}, "included_correction_for_periodic_images_eV": 0.0}], "passivated_in_HSE06": [{"charge": "+2", "net_spin_moment_mu_B": 0, "atoms": [{"atom": "H290", "bonds_angstrom": {"Si96": 1.486}, "iao_charge": -0.09}, {"atom": "H291", "bonds_angstrom": {"O99": 0.967}, "iao_charge": 0.44}, {"atom": "Si175", "bonds_angstrom": {"O205": 1.603, "O242": 1.616, "O129": 1.64, "O221": 1.764}, "bond_angles_degrees": [85.8, 104.7, 109.2, 111.3, 119.0, 125.4], "iao_charge": 1.83, "iao_charge_in_the_clean_stack": 1.84}, {"atom": "Si96", "bonds_angstrom": {"H290": 1.486, "O99": 1.8, "Si88": 2.33, "Ge87": 2.359}, "bond_angles_degrees": [97.1, 104.1, 106.3, 114.4, 115.1, 116.8], "iao_charge": 0.57}, {"atom": "Hf253", "bonds_angstrom": {"O197": 1.979, "O195": 2.055, "O121": 2.058, "O179": 2.068, "O231": 2.089, "O244": 2.615}, "iao_charge": 1.57, "iao_charge_in_the_clean_stack": 1.57}, {"atom": "O259", "bonds_angstrom": {"Si189": 1.637, "Hf260": 1.959}, "bond_angles_degrees": [177.3], "iao_charge": -0.83, "iao_charge_in_the_clean_stack": -0.85}], "distances_across_the_defect_angstrom": {"Si175–Si96": 4.5}, "new_bonds_angstrom": {"Si96–H290": 1.49, "O99–H291": 0.97, "Si175–O221": 1.76, "O244–Hf253": 2.61}, "broken_bonds_angstrom": {"Hf253–O259": 3.22}, "largest_move_of_a_host_atom_angstrom": {"within 5 Å": 1.12, "beyond": 0.64}, "included_correction_for_periodic_images_eV": -0.04}, {"charge": "+1", "net_spin_moment_mu_B": 1, "atoms": [{"atom": "H290", "bonds_angstrom": {"O163": 0.985}, "iao_charge": 0.42}, {"atom": "H291", "bonds_angstrom": {"O99": 0.97}, "iao_charge": 0.41}, {"atom": "Si175", "bonds_angstrom": {"O129": 1.636, "O205": 1.645, "O242": 1.71}, "bond_angles_degrees": [104.1, 104.6, 105.7], "iao_charge": 1.32, "iao_charge_in_the_clean_stack": 1.84}, {"atom": "Si96", "bonds_angstrom": {"O99": 1.927, "Si88": 2.376, "Ge87": 2.522}, "bond_angles_degrees": [90.0, 99.4, 99.8], "iao_charge": 0.19}, {"atom": "Hf136", "bonds_angstrom": {"O226": 1.973, "O124": 1.997, "O167": 2.018, "O288": 2.076, "O238": 2.112}, "iao_charge": 1.56, "iao_charge_in_the_clean_stack": 1.57}, {"atom": "O165", "bonds_angstrom": {"Hf148": 2.043, "Hf168": 2.172, "Hf274": 2.324}, "bond_angles_degrees": [104.7, 109.9, 114.3], "iao_charge": -0.81, "iao_charge_in_the_clean_stack": -0.81}], "distances_across_the_defect_angstrom": {"Si175–Si96": 2.65}, "new_bonds_angstrom": {"O99–H291": 0.97, "O163–H290": 0.98, "O165–Hf274": 2.32}, "broken_bonds_angstrom": {"Hf136–O165": 2.91}, "largest_move_of_a_host_atom_angstrom": {"within 5 Å": 0.45, "beyond": 0.62}, "hirshfeld_spins": {"Si96": 0.32, "Si175": 0.14, "Ge87": 0.1, "Ge79": 0.05}, "hyperfine_couplings_MHz": [{"atom": "Si96", "isotope": "Si-29", "isotropic": -459.8, "principal_values": [-523.5, -434.0, -421.9]}, {"atom": "Si175", "isotope": "Si-29", "isotropic": -408.0, "principal_values": [-435.1, -395.0, -393.9]}, {"atom": "Ge87", "isotope": "Ge-73", "isotropic": -93.0, "principal_values": [-100.7, -90.1, -88.2]}, {"atom": "Si68", "isotope": "Si-29", "isotropic": -28.6, "principal_values": [-35.4, -25.7, -24.8]}], "localised_orbitals": [{"eV": 0.61, "spin": "up", "filling": 1.0, "share_on_the_near_atoms": 0.53, "largest_shares": {"Si96": 0.28, "Ge87": 0.11, "Si175": 0.1, "Ge79": 0.06}}], "included_correction_for_periodic_images_eV": -0.15}, {"charge": "0", "net_spin_moment_mu_B": 0, "atoms": [{"atom": "H290", "bonds_angstrom": {"Si175": 1.448}, "iao_charge": -0.19}, {"atom": "H291", "bonds_angstrom": {"Si96": 1.476}, "iao_charge": -0.11}, {"atom": "Si175", "bonds_angstrom": {"H290": 1.448, "O129": 1.61, "O205": 1.62, "O242": 1.633}, "bond_angles_degrees": [103.8, 107.7, 109.0, 111.4, 112.2, 112.7], "iao_charge": 1.6, "iao_charge_in_the_clean_stack": 1.84}, {"atom": "Si96", "bonds_angstrom": {"H291": 1.476, "O99": 1.651, "Si88": 2.332, "Ge87": 2.333}, "bond_angles_degrees": [104.6, 106.0, 107.8, 111.5, 112.2, 114.9], "iao_charge": 0.69}], "distances_across_the_defect_angstrom": {"Si175–Si96": 3.95}, "new_bonds_angstrom": {"Si96–H291": 1.48, "Si175–H290": 1.45}, "largest_move_of_a_host_atom_angstrom": {"within 5 Å": 0.58, "beyond": 0.22}, "included_correction_for_periodic_images_eV": 0.0, "near_atoms_angstrom": {"H290": [0.03, -0.5, 0.66], "H291": [-0.1, 0.67, -0.78], "Si96": [-0.74, -0.14, -1.84], "Si175": [1.08, -0.87, 1.58], "O99": [-1.76, -1.27, -1.2], "O205": [2.42, 0.02, 1.37], "O129": [1.44, -2.42, 1.33], "O100": [2.35, 2.02, -0.32], "O242": [0.41, -0.65, 3.05], "Si88": [0.83, -1.33, -3.09], "Si275": [3.34, 1.13, 0.64], "H102": [2.71, -2.31, -0.71], "Ge87": [-2.02, 1.38, -3.06], "Si91": [1.97, -2.93, -1.83], "Si95": [-2.92, -2.37, -1.58], "O201": [-1.98, 1.75, 3.17], "Si89": [2.56, 2.84, -1.73], "H104": [-3.44, 2.59, -0.37], "O169": [-2.8, -2.67, 2.48], "Si269": [0.47, -0.32, 4.62], "Si217": [1.82, -3.88, 1.89]}}], "hydrogen's_vibrations_in_r²SCAN": {"charge": "0", "stretches_with_only_that_bond's_atoms_moving_per_cm": [{"bond": "Si96–H291", "length_angstrom": 1.476, "with_H": {"harmonic": 2240, "anharmonic_fundamental": 2171}, "with_D": {"harmonic": 1612, "anharmonic_fundamental": 1576}}], "harmonic_modes_of_its_H_with_all_other_atoms_held_per_cm": [640, 755, 824, 878, 2204, 2406], "their_zero_point_energy_eV": {"H": 0.478, "D": 0.338}}, "higher_forms_with_the_passivant": {"charge +2": {"HSE06": [{"eV_higher": 0.15, "net_spin_moment_mu_B": 0, "new_bonds_angstrom": {"Si96–Si175": 2.61, "O99–H291": 0.97, "O163–H290": 0.99, "O165–Hf274": 2.3}, "broken_bonds_angstrom": {"Hf136–O165": 2.91, "O173–Hf208": 2.88}}], "r²SCAN": [{"eV_higher": 0.16, "net_spin_moment_mu_B": 0, "new_bonds_angstrom": {"Si96–Si175": 2.61, "O99–H291": 0.97, "O163–H290": 1.0, "O165–Hf274": 2.29}, "broken_bonds_angstrom": {"Hf136–O165": 2.91, "O173–Hf208": 2.85}}, {"eV_higher": 1.57, "net_spin_moment_mu_B": 0, "new_bonds_angstrom": {"O100–H291": 0.97, "O129–H290": 1.0}}, {"eV_higher": 1.62, "net_spin_moment_mu_B": 0, "new_bonds_angstrom": {"Si96–Si175": 2.63, "O99–H290": 0.97, "O242–H291": 1.0}}, {"eV_higher": 1.81, "net_spin_moment_mu_B": 0, "new_bonds_angstrom": {"O129–H291": 1.0, "O242–H290": 1.0}}]}, "charge +1": {"r²SCAN": [{"eV_higher": 0.19, "net_spin_moment_mu_B": 1, "new_bonds_angstrom": {"Si96–H290": 1.49, "O99–H291": 0.97, "Si175–O221": 1.78, "O244–Hf253": 2.59}, "broken_bonds_angstrom": {"Hf253–O259": 3.21}}]}, "charge 0": {"r²SCAN": [{"eV_higher": 2.38, "net_spin_moment_mu_B": 0, "new_bonds_angstrom": {"O99–H291": 0.97, "Si175–H290": 1.46}}]}}, "charges_tried_and_not_held_with_the_passivant": {"r²SCAN": {"+4": "a hole lay in the stack's own filled states, wholly or in part"}}, "run_times": ["r²SCAN relaxation in our DFT code, 41 runs (288 to 290 atoms): 197 to 2,410 s each on 16 vCPUs (AMD EPYC, Intel Xeon, Intel Xeon 6975P-C, Intel Xeon Platinum 8488C).", "search of the defect's forms with the learned potential PET-MAD, 6 runs (288 to 290 atoms): 297 to 592 s each on 16 vCPUs (AMD EPYC, Intel Xeon).", "r²SCAN single point with a search for lower states in our DFT code, 7 runs (288 to 290 atoms): 242 to 1,116 s each on 32 vCPUs (AMD EPYC, Intel Xeon).", "r²SCAN rough single points on the proposed forms in our DFT code, 13 runs (288 to 290 atoms): 151 to 813 s each on 16 vCPUs (AMD EPYC, Intel Xeon).", "r²SCAN relaxation in our DFT code, 8 runs (288 to 290 atoms): 327 to 1,064 s each on 32 vCPUs (AMD EPYC, Intel Xeon).", "relaxations with a learned potential, and not DFT, 13 runs (288 to 290 atoms): 6 to 20 s each on one shared H100.", "HSE06 relaxation in our DFT code, 6 runs (288 to 290 atoms): 573 to 1,563 s each on 32 vCPUs (AMD EPYC, Intel Xeon).", "HSE06 single point with a search for lower states in our DFT code (289 atoms): 87 s on one H200.", "HSE06 single point with a search for lower states in our DFT code, 9 runs (288 to 290 atoms): 73 to 86 s each on one H100.", "HISS single point with a search for lower states in our DFT code, 7 runs (288 to 290 atoms): 83 to 124 s each on one H100.", "TASK single point with a search for lower states in our DFT code, 6 runs (288 to 290 atoms): 21 to 35 s each on one H100.", "TASK single point with a search for lower states in our DFT code (289 atoms): 222 s on 32 vCPUs (AMD EPYC).", "r²SCAN relaxation in our DFT code, 17 runs (289 to 290 atoms): 17 to 41 s each on one H100.", "r²SCAN single point with a search for lower states in our DFT code, 3 runs (290 atoms): 21 to 27 s each on one H100.", "HSE06 relaxation in our DFT code, 7 runs (290 atoms): 26 to 61 s each on one H100.", "r²SCAN displacements of hydrogen in our DFT code (290 atoms): 1,580 s on 16 vCPUs (Intel Xeon 6975P-C)."]}